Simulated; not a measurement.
{"formula": "MnAu8Ga2", "space_group": "C2/m", "property": "altermagnetism and spin splitting", "method": {"name": "r²SCAN", "program": "dft", "known_error": "Its classing of a given order agreed with a second analysis for all 137 antiferromagnets in our tests, so it is as sure as the calculated order and structure."}, "notes": ["These values belong to the calculated collinear order, which may well not be the real one, and another order would have others.", "The values leave out spin–orbit coupling.", "The remaining notes are on the crystal's structure and ground state.", "r²SCAN can give a metal moments that are too large, or that the real one lacks, and can choose the wrong order."], "caution": "The crystal's structure or ground state is in some doubt; see the notes after the results.", "structure": {"cell": {"a": 15.186, "b": 4.017, "c": 6.57, "beta": 109.58}, "sites": [["Mn", "2a", 0, 0, 0], ["Au", "4i", 0.0927, 0, 0.4615], ["Au", "4i", 0.1749, 0, 0.9334], ["Au", "4i", 0.3445, 0, 0.7665], ["Au", "4i", 0.4613, 0, 0.2468], ["Ga", "4i", 0.2919, 0, 0.3361]], "relaxed_in": "r²SCAN", "starting_structure": "a calculated one from the Alexandria database"}, "values": {"is_altermagnet": false, "largest_spin_moment_within_a_sphere_μB": 4.32}, "ground_state": {"method": "r²SCAN", "program": "dft", "energy_above_hull_meV_per_atom": 44, "magnetic_order": "antiferromagnetic", "kind_of_order_is_decided_in_this_method": false}, "notes_on_the_results": {"notes": ["In the calculated order, spins are parallel out to 4.02 Å, and opposed in all of the Mn–Mn pairs at 6.57 Å and in all at 7.70 Å. The real crystal's pattern can be another.", "It isn't an altermagnet, since a translation takes one spin's atoms to the other's, which makes the two spins' bands the same at every k-point. None of the orders that were searched is one.", "The remaining notes are on the crystal's structure and ground state.", "The magnetic order is undecided, since the lowest states are too close to rank with confidence."]}}